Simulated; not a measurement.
{"formula": "Mn2(BO3)F", "space_group": "Pnma", "property": "band gap and magnetic moments under pressure", "method": {"name": "r²SCAN+U (U = 1.7 eV on Mn), from cells of slightly less and more volume with the shape and atoms relaxed, at 0 K", "program": "dft", "known_error": "In our tests of r²SCAN on nine mostly stiff crystals without moments, the gap's dE/d ln V was on average 1.0 eV from the measured one and its dE/dP 7 meV per GPa, though a soft crystal's error per GPa can be many times that, and those tests say nothing of a magnet's slopes."}, "notes": ["The remaining notes are on the crystal's structure and ground state.", "In our tests on oxides of divalent Mn or Ni, the gap in r²SCAN with a U was mostly too narrow, by up to 1.8 eV.", "r²SCAN+U can choose the wrong magnetic order, or give one to a crystal that really has none."], "caution": "Some of these results are doubtful; see the notes after them.", "structure": {"cell": {"a": 9.755, "b": 3.281, "c": 9.642}, "sites": [["Mn", "4c", 0.0922, 0.25, 0.1766], ["Mn", "4c", 0.1386, 0.25, 0.5743], ["B", "4c", 0.1797, 0.25, 0.869], ["O", "4c", 0.0404, 0.25, 0.8531], ["O", "4c", 0.2364, 0.25, 0.0012], ["O", "4c", 0.2635, 0.25, 0.7532], ["F", "4c", 0.0082, 0.25, 0.3907]], "relaxed_in": "r²SCAN+U (U = 1.7 eV on Mn)", "starting_structure": "a guess, made by putting other elements into another crystal's structure, and relaxing or resizing it with learned potentials"}, "values": {"gap_slope_with_pressure_meV_per_GPa": 2.0, "gap_slope_with_log_volume_eV": -0.23, "least_direct_gap_slope_with_log_volume_eV": -0.23, "log_moment_slope_with_log_volume": 0.07, "hydrostatic_bulk_modulus_GPa": 116}, "ground_state": {"method": "r²SCAN+U", "program": "dft", "energy_above_hull_meV_per_atom": 0, "band_gap_eV": 3.01, "magnetic_order": "antiferromagnetic"}, "notes_on_the_results": {"notes": ["With 2% less and more volume (steps of 0.02 in ln V), and the shape and atoms relaxed, in the same magnetic order, the pressure changes by +2.40 and −2.26 GPa, which is a bulk modulus of 116 GPa. Each 1% of volume changes a by 0.20%, b by 0.48% and c by 0.31%.", "The r²SCAN+U gap changes by +6 meV when squeezed and by −3 meV when stretched, so dE/d ln V is −0.23 eV and dE/dP is 2.0 meV per GPa. The two sides differ, so that slope is rough.", "The gap stays direct, so the least direct gap has nearly the same slope.", "The integral of the spin density's size, which is 1.39 μB per atom, changes by −0.14% when squeezed and by +0.14% when stretched, so d ln m/d ln V is 0.07.", "A slope of under 1 eV in the volume is within the method's error, so even its sign is unsure.", "The remaining notes are on the crystal's structure and ground state.", "In rougher runs, whose k-points may differ, another magnetic order lies only 2.6 meV per Mn above the one that is given, and has a gap in r²SCAN+U that is about 0.4 eV narrower.", "In its magnetic order, a distortion shifts atoms by up to 0.01 Å, which is averaged out in the structure that is given."]}, "run_times": {"this_property": ["r²SCAN+U relaxation in a fixed cell, 7 runs (56 atoms, 72 k-points, spin-polarised): from 70 s (2 steps) to 2.5 min (5 steps) on 16 vCPUs, summing to 13 min.", "r²SCAN+U single point with band energies, 3 runs (56 atoms, 72 k-points, spin-polarised): from 66 s (bands at 72 k-points) to 93 s (bands at 56 k-points) on 16 vCPUs (AMD EPYC), summing to 4.1 min.", "Together these used 4.5 vCPU-hours."]}}